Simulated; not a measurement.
{"material": "amorphous Ta₆₀Zr₃₂Si₈ oxide", "nominal_atomic_percent": {"O": 69.7, "Si": 2.42, "Ta": 18.18, "Zr": 9.7}, "how_its_cells_were_made": "The learned potential PET-MAD-S 1.6 cooled 6 melts of about 99 atoms (starting temperature 4000 to 4500 K) at 87 to 98 K/ps, with its pressure corrected to DFT's, to 45% of their starting temperature, and then to 300 K in a few ps. VASP, in r²SCAN+rVV10 without spin, then relaxed each glass's atoms and volume at 0 K. Springs kept the hot anions from pairing. So fast a quench leaves more disorder than a real glass has, and the composition may really crystallise or unmix.", "cell": "Number 3 of 6. One cell's values scatter about the glass's.", "atoms_in_the_cell": {"O": 69, "Si": 2, "Ta": 18, "Zr": 10}, "structure": {"method": "A learned potential's quench, last relaxed in r²SCAN+rVV10 by our DFT code.", "cubic_cell_side_angstrom": 10.955, "positions_angstrom": {"O": [[1.38, 6.9, 2.83], [2.09, 0.24, 3.57], [1.91, 2.07, 1.75], [4.72, 8.52, 4.66], [0.98, 7.31, 7.61], [7.72, 9.02, 1.1], [5.15, 3.55, 6.54], [8.9, 0.13, 10.65], [1.63, 9.78, 7.51], [7.18, 5.17, 9.02], [5.89, 5.28, 0.28], [4.13, 0.6, 1.61], [3.12, 3.58, 4.07], [10.62, 2.0, 3.18], [1.9, 8.86, 4.55], [7.71, 7.82, 3.51], [6.31, 2.64, 4.12], [7.68, 2.74, 7.86], [10.72, 7.44, 5.13], [9.01, 8.29, 9.88], [6.04, 7.47, 9.68], [8.5, 3.15, 2.36], [10.25, 7.36, 1.13], [3.88, 10.41, 8.9], [2.79, 4.35, 7.04], [0.45, 8.95, 9.93], [5.73, 2.79, 1.48], [4.37, 1.1, 4.12], [0.4, 3.96, 4.7], [9.18, 5.39, 4.6], [10.58, 10.33, 5.56], [7.22, 7.37, 6.08], [3.59, 10.45, 5.87], [3.42, 1.62, 7.35], [0.96, 1.93, 9.03], [4.58, 5.25, 8.97], [7.81, 2.54, 10.88], [0.83, 9.34, 2.0], [10.9, 6.0, 9.8], [2.06, 5.93, 5.11], [6.27, 10.81, 10.51], [9.58, 0.9, 7.51], [5.49, 1.62, 8.92], [7.48, 0.74, 2.32], [9.22, 6.31, 7.72], [8.65, 5.09, 0.46], [5.76, 10.25, 3.17], [7.41, 4.69, 6.15], [3.41, 2.35, 10.29], [7.02, 5.18, 2.85], [3.95, 6.7, 6.87], [7.72, 10.23, 8.26], [5.43, 9.26, 7.26], [1.11, 1.8, 5.95], [9.86, 8.81, 7.3], [3.19, 9.13, 2.44], [1.35, 4.91, 0.77], [7.96, 10.11, 5.0], [10.47, 3.07, 0.35], [10.49, 4.98, 2.65], [2.98, 7.71, 9.46], [8.67, 2.58, 5.28], [9.45, 10.21, 2.52], [2.58, 10.42, 10.88], [5.49, 5.99, 4.83], [0.19, 0.37, 0.82], [6.25, 0.92, 6.42], [2.22, 4.35, 9.34], [10.18, 3.78, 7.62]], "Si": [[1.79, 8.43, 2.94], [5.87, 5.85, 9.73]], "Ta": [[7.71, 9.71, 2.98], [10.5, 5.55, 0.8], [5.7, 1.4, 2.73], [7.43, 6.22, 4.45], [8.39, 4.6, 7.72], [0.45, 5.92, 4.24], [8.84, 10.27, 6.65], [3.92, 10.18, 4.0], [4.63, 0.21, 7.24], [9.6, 3.44, 3.89], [0.65, 8.9, 6.06], [1.91, 0.14, 1.64], [2.2, 9.33, 9.27], [7.14, 4.2, 1.23], [0.09, 2.12, 7.46], [5.36, 7.76, 6.2], [10.32, 7.41, 8.77], [6.74, 2.69, 5.94]], "Zr": [[2.55, 6.01, 8.3], [1.67, 2.28, 4.03], [10.0, 9.35, 0.69], [4.4, 0.65, 10.54], [1.5, 3.15, 10.87], [7.17, 9.06, 10.07], [9.39, 1.58, 1.19], [7.54, 1.25, 9.41], [3.87, 3.23, 8.43], [3.82, 4.86, 5.38]]}}, "density": {"method": "The volume that VASP's r²SCAN+rVV10 gave after the learned potential's quench.", "known_error": "It was 4% from the measured density (root mean square) in 45 oxide glasses and dense films.", "g_per_cm3": 6.73}, "thermal_conductivity": {"method": "Calculated by the harmonic theory of Allen and Feldman, in r²SCAN+rVV10 without spin, by our plane-wave PAW DFT code. That relaxed the cell's atoms again at its volume, to 0.003 eV/Å, and found its force constants by perturbation theory, at 500 eV and Γ. They were interpolated to 4×4×4 wavevectors, with the long-ranged forces of the Born charges. A mode's diffusivity sums its couplings to the others by the heat flux, and we gave that sum's delta function a Gaussian's standard deviation of 1.2 meV, which is four spacings of the lower half of the modes. The modes have Bose–Einstein statistics, and the structure is frozen at every temperature. Anharmonicity, the long free paths of sound waves, any electrons' heat and a film's interfaces are left out.", "known_error": "It usually reads low, and it failed its check on films. For about 55 bulk oxide glasses at room temperature, it gave a median 0.8 of the measured value, and 0.65 to 1.1 for eight in ten. About a quarter of those were measured as diffusivities, which we multiplied by our own heat capacities. For 19 oxide and nitride films the median was 0.8 too, but that range was 0.5 to 1.6, and it predicted the changes between one laboratory's films no better than assuming none. In–Zn and In–Ga–Zn oxides read 0.45 to 0.75, and no oxide of Hf or Zr could be checked. Other temperatures are nearly unchecked, and the cold values can be much lower still, as Si₃N₄'s was at 100 K.", "at_300_k_w_per_m_k": 0.777, "along_x_y_and_z_at_300_k_w_per_m_k": [0.809, 0.795, 0.727], "by_temperature_w_per_m_k": {"100 K": 0.389, "150 K": 0.536, "200 K": 0.643, "250 K": 0.72, "300 K": 0.777, "400 K": 0.85, "500 K": 0.892, "600 K": 0.918}}, "dielectric_response": {"method": "Perturbation theory in r²SCAN+rVV10 by our DFT code, on a shifted 2×2×2 mesh, with the ions' part from the harmonic modes at Γ. One soft mode can dominate that part in a cell.", "known_error": "These weren't themselves checked against measurements. In 356 oxide cells both constants were a median 2% above those of a method in VASP, whose static constant erred by about 25% against measured oxides. That one was 1.6 to 1.8 times too high for five of nine films with much La or Zr, and only 0.4 to 0.6 of the four highest measured constants, those of Nb₂O₅, SrTa₂O₆, LaLuO₃ and a bismuth borate.", "electronic_dielectric_constant": 4.32, "static_dielectric_constant": 19.6, "mean_born_charges_e": {"O": -2.47, "Si": 3.9, "Ta": 6.04, "Zr": 5.37}}, "run_times": ["r²SCAN+rVV10 relaxation, perturbation theory with a field and Allen–Feldman sums in our DFT code (99 atoms): 536 s on 16 vCPUs (AMD EPYC)."]}